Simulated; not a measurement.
{"formula": "Sr4LaO(BO3)3", "space_group": "Cm", "property": "Raman spectrum", "method": {"name": "harmonic modes at Γ, from force constants, Born charges and Raman tensors by perturbation theory in r²SCAN, with Placzek's formula for a powder's areas at 532 nm and 300 K, off resonance", "program": "The DFT code, with our own scripts for the modes, their symmetries and their areas", "known_error": "In our tests on 40 insulators, half of 110 measured Raman lines were met within 1.4%, and nine in ten within 7%; the line of largest area was the one that is measured strongest in 8 of 10 crystals (whose spectra we took from memory), and no efficiency was set against a measured one."}, "notes": ["Strongest means of largest area. Widths aren't calculated, and a narrow line may stand taller.", "Only a few kinds of bond are examined in naming a mode's motion, so it may also stretch others.", "Stability away from Γ wasn't calculated.", "The remaining notes are on the crystal's structure and ground state.", "The gap in r²SCAN is typically 20 to 30% too narrow, by our tests."], "caution": "Some of these results are doubtful; see the notes after them.", "structure": {"cell": {"a": 8.447, "b": 16.645, "c": 3.819, "beta": 101.97}, "sites": [["Sr", "4b", 0, 0.1126, 0], ["Sr", "4b", 0.117, 0.3171, 0.3282], ["La", "2a", 0.3605, 0, 0.6739], ["B", "2a", 0.7344, 0, 0.3733], ["B", "4b", 0.3092, 0.1928, 0.7549], ["O", "2a", 0.1956, 0, 0.0952], ["O", "2a", 0.5665, 0, 0.2866], ["O", "4b", 0.1587, 0.1699, 0.5666], ["O", "4b", 0.3182, 0.4281, 0.417], ["O", "4b", 0.3275, 0.264, 0.9432], ["O", "4b", 0.4427, 0.1442, 0.7507]], "relaxed_in": "r²SCAN", "starting_structure": "a calculated one from the Open Quantum Materials Database"}, "values": {"lines_allowed_by_symmetry": 51, "strongest_line_cm-1": 307, "strongest_line_percent_of_area": 17, "strongest_line_efficiency_1e-9_per_cm_per_sr": 16, "total_efficiency_1e-9_per_cm_per_sr": 97, "lines": [{"frequency_cm-1": 51, "symmetry": "A″", "area_percent_of_strongest": 3, "kinetic_energy_and_motion": "Sr 45%, O 33%, La 21%"}, {"frequency_cm-1": 71, "symmetry": "A″", "area_percent_of_strongest": 16, "kinetic_energy_and_motion": "Sr 74%, O 21%"}, {"frequency_cm-1": 82, "symmetry": "A′", "area_percent_of_strongest": 11, "kinetic_energy_and_motion": "Sr 74%"}, {"frequency_cm-1": 85, "symmetry": "A′", "area_percent_of_strongest": 9, "kinetic_energy_and_motion": "La 56%, Sr 28%"}, {"frequency_cm-1": 92, "symmetry": "A″", "area_percent_of_strongest": 6, "kinetic_energy_and_motion": "Sr 85%"}, {"frequency_cm-1": 98, "symmetry": "A′", "area_percent_of_strongest": 17, "kinetic_energy_and_motion": "Sr 68%, O 22%"}, {"frequency_cm-1": 101, "symmetry": "A″", "area_percent_of_strongest": 8, "kinetic_energy_and_motion": "Sr 63%, O 30%"}, {"frequency_cm-1": 116, "symmetry": "A′", "area_percent_of_strongest": 14, "kinetic_energy_and_motion": "La 46%, Sr 43%"}, {"frequency_cm-1": 132, "symmetry": "A″", "area_percent_of_strongest": 2, "kinetic_energy_and_motion": "Sr 77%"}, {"frequency_cm-1": 149, "symmetry": "A′", "area_percent_of_strongest": 7, "kinetic_energy_and_motion": "O 55%, Sr 41%"}, {"frequency_cm-1": 158, "symmetry": "A″", "area_percent_of_strongest": 7, "kinetic_energy_and_motion": "O 61%, Sr 27%; shifts BO₃ groups"}, {"frequency_cm-1": 162, "symmetry": "A″", "area_percent_of_strongest": 4, "kinetic_energy_and_motion": "O 67%, Sr 27%"}, {"frequency_cm-1": 177, "symmetry": "A′", "area_percent_of_strongest": 8, "kinetic_energy_and_motion": "Sr 62%, O 28%"}, {"frequency_cm-1": 187, "symmetry": "A″", "area_percent_of_strongest": 3, "kinetic_energy_and_motion": "Sr 51%, O 35%"}, {"frequency_cm-1": 192, "symmetry": "A′", "area_percent_of_strongest": 9, "kinetic_energy_and_motion": "O 53%, Sr 35%"}, {"frequency_cm-1": 198, "symmetry": "A′", "area_percent_of_strongest": 13, "kinetic_energy_and_motion": "O 48%, Sr 46%"}, {"frequency_cm-1": 207, "symmetry": "A′", "area_percent_of_strongest": 9, "kinetic_energy_and_motion": "O 49%, Sr 34%"}, {"frequency_cm-1": 207, "symmetry": "A″", "area_percent_of_strongest": 8, "kinetic_energy_and_motion": "O 80%"}, {"frequency_cm-1": 216, "symmetry": "A′", "area_percent_of_strongest": 19, "kinetic_energy_and_motion": "O 76%, Sr 17%"}, {"frequency_cm-1": 225, "symmetry": "A″", "area_percent_of_strongest": 4, "kinetic_energy_and_motion": "O 81%, Sr 18%; turns BO₃ groups"}, {"frequency_cm-1": 225, "symmetry": "A′", "area_percent_of_strongest": 21, "kinetic_energy_and_motion": "O 77%"}, {"frequency_cm-1": 229, "symmetry": "A″", "area_percent_of_strongest": 15, "kinetic_energy_and_motion": "O 55%, Sr 33%"}, {"frequency_cm-1": 251, "symmetry": "A″", "area_percent_of_strongest": 13, "kinetic_energy_and_motion": "O 77%"}, {"frequency_cm-1": 252, "symmetry": "A′", "area_percent_of_strongest": 7, "kinetic_energy_and_motion": "O 72%; shifts BO₃ groups"}, {"frequency_cm-1": 262, "symmetry": "A″", "area_percent_of_strongest": 14, "kinetic_energy_and_motion": "O 86%; turns BO₃ groups"}, {"frequency_cm-1": 272, "symmetry": "A′", "area_percent_of_strongest": 11, "kinetic_energy_and_motion": "O 91%; turns BO₃ groups"}, {"frequency_cm-1": 275, "symmetry": "A″", "area_percent_of_strongest": 7, "kinetic_energy_and_motion": "O 78%; shifts BO₃ groups"}, {"frequency_cm-1": 275, "symmetry": "A′", "area_percent_of_strongest": 12, "kinetic_energy_and_motion": "O 78%"}, {"frequency_cm-1": 287, "symmetry": "A″", "area_percent_of_strongest": 16, "kinetic_energy_and_motion": "O 87%; turns BO₃ groups"}, {"frequency_cm-1": 300, "symmetry": "A′", "area_percent_of_strongest": 49, "kinetic_energy_and_motion": "O 85%"}, {"frequency_cm-1": 307, "symmetry": "A′", "area_percent_of_strongest": 100, "kinetic_energy_and_motion": "O 96%; stretches La–O"}, {"frequency_cm-1": 345, "symmetry": "A″", "area_percent_of_strongest": 10, "kinetic_energy_and_motion": "O 93%"}, {"frequency_cm-1": 418, "symmetry": "A′", "area_percent_of_strongest": 17, "kinetic_energy_and_motion": "O 94%; stretches La–O"}, {"frequency_cm-1": 578, "symmetry": "A″", "area_percent_of_strongest": 2, "kinetic_energy_and_motion": "O 91%; bends BO₃ groups"}, {"frequency_cm-1": 580, "symmetry": "A″", "area_percent_of_strongest": 4, "kinetic_energy_and_motion": "O 91%; bends BO₃ groups"}, {"frequency_cm-1": 584, "symmetry": "A′", "area_percent_of_strongest": 2, "kinetic_energy_and_motion": "O 90%; bends BO₃ groups"}, {"frequency_cm-1": 595, "symmetry": "A′", "area_percent_of_strongest": 11, "kinetic_energy_and_motion": "O 93%; bends BO₃ groups"}, {"frequency_cm-1": 601, "symmetry": "A″", "area_percent_of_strongest": "<1", "kinetic_energy_and_motion": "O 94%; bends BO₃ groups"}, {"frequency_cm-1": 610, "symmetry": "A′", "area_percent_of_strongest": 1, "kinetic_energy_and_motion": "O 92%; bends BO₃ groups"}, {"frequency_cm-1": 743, "symmetry": "A′", "area_percent_of_strongest": "<1", "kinetic_energy_and_motion": "B 80%, O 20%; bends BO₃ groups"}, {"frequency_cm-1": 756, "symmetry": "A″", "area_percent_of_strongest": "<1", "kinetic_energy_and_motion": "B 81%, O 19%; bends BO₃ groups"}, {"frequency_cm-1": 757, "symmetry": "A′", "area_percent_of_strongest": 2, "kinetic_energy_and_motion": "B 80%, O 20%; bends BO₃ groups"}, {"frequency_cm-1": 918, "symmetry": "A″", "area_percent_of_strongest": 2, "kinetic_energy_and_motion": "O 100%; stretches B–O symmetrically"}, {"frequency_cm-1": 920, "symmetry": "A′", "area_percent_of_strongest": 73, "kinetic_energy_and_motion": "O 100%; stretches B–O symmetrically"}, {"frequency_cm-1": 921, "symmetry": "A′", "area_percent_of_strongest": 9, "kinetic_energy_and_motion": "O 100%; stretches B–O symmetrically"}, {"frequency_cm-1": 1199, "symmetry": "A′", "area_percent_of_strongest": 5, "kinetic_energy_and_motion": "B 76%, O 24%; stretches B–O antisymmetrically"}, {"frequency_cm-1": 1228, "symmetry": "A″", "area_percent_of_strongest": "<1", "kinetic_energy_and_motion": "B 75%, O 25%; stretches B–O antisymmetrically"}, {"frequency_cm-1": 1245, "symmetry": "A′", "area_percent_of_strongest": "<1", "kinetic_energy_and_motion": "B 74%, O 26%; stretches B–O antisymmetrically"}, {"frequency_cm-1": 1261, "symmetry": "A″", "area_percent_of_strongest": 1, "kinetic_energy_and_motion": "B 75%, O 25%; stretches B–O antisymmetrically"}, {"frequency_cm-1": 1273, "symmetry": "A′", "area_percent_of_strongest": 8, "kinetic_energy_and_motion": "B 73%, O 27%; stretches B–O antisymmetrically"}, {"frequency_cm-1": 1313, "symmetry": "A″", "area_percent_of_strongest": "<1", "kinetic_energy_and_motion": "B 71%, O 29%; stretches B–O antisymmetrically"}], "optical_modes_by_where_symmetry_allows_them": {"Raman and infrared": "27A′ + 24A″"}, "mean_electronic_permittivity": 3.0}, "ground_state": {"method": "r²SCAN", "program": "dft", "energy_above_hull_meV_per_atom": 9, "magnetic_order": "none"}, "notes_on_the_results": {"notes": ["The line at 920 cm⁻¹ is 73% as strong as the strongest, so the calculation's error could make them change places.", "In the vibration at 307 cm⁻¹, with the largest move of an atom taken as 0.1 Å, the first-order changes of length include −0.09 to +0.09 Å for La–O (2.34 to 2.61 Å long, and changing most at 2.35).", "For the three strongest lines, the sites with at least 15% of the kinetic energy are: O1 (84%) in the A′ line at 307 cm⁻¹; O5 (31%), O6 (31%) and O3 (30%) in the A′ line at 920 cm⁻¹; O6 (55%) in the A′ line at 300 cm⁻¹. An element's sites are numbered in the structure's order.", "Polar modes are given at their transverse frequencies, with only the Raman area that is scattered within about 15 cm⁻¹ of those. Their longitudinal and oblique waves scatter at other frequencies, up to 1323 cm⁻¹, and are left out of the lines, the total and the shares."]}, "run_times": {"this_property": ["r²SCAN DFPT Γ-point phonons, permittivity and Born charges with their ground state (18 atoms, 45 k-points, further k-points of its own for the field's response): 31 s on 16 vCPUs (AMD EPYC).", "r²SCAN DFPT Raman tensors and χ⁽²⁾ with their ground state (18 atoms, 16 k-points, 54-point k-mesh for the density and further k-points of its own for the field's response): 41 s on 16 vCPUs (AMD EPYC).", "Together these used 19 vCPU-minutes."]}}